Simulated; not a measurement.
{"formula": "MgCdO2", "space_group": "Cm", "property": "effective masses", "method": {"name": "r²SCAN without spin–orbit coupling or phonons, as the bare bands' conductivity masses, averaged over each edge's carriers at 300 K", "program": "The DFT code and BoltzTraP2 26.3.1", "known_error": "In our tests against HSE06 with spin–orbit coupling, r²SCAN's mean masses were 8% off for the electrons of 12 semiconductors and 13% off for the holes of nine, which were mostly too light."}, "notes": ["A carrier's mass is the harmonic mean over directions.", "The distance to the next band is the least at one k-point, among the states within 0.1 eV of the edge.", "Values are capped at 50 mₑ. A heavier mass is only rough, and the interpolation's noise can make it far too light.", "The remaining notes are on the crystal's structure and ground state.", "The gap of an oxide of Zn, Cd, In or tetravalent Sn in r²SCAN is often half the real one."], "caution": "The crystal's structure or ground state is in some doubt; see the notes after the results.", "structure": {"cell": {"a": 11.229, "b": 3.363, "c": 5.952, "beta": 99.67}, "sites": [["Mg", "2a", 0, 0, 0], ["Mg", "2a", 0.2581, 0, 0.7583], ["Cd", "2a", 0.5074, 0, 0.5137], ["Cd", "2a", 0.7488, 0, 0.2342], ["O", "2a", 0.0811, 0, 0.7308], ["O", "2a", 0.3088, 0, 0.4593], ["O", "2a", 0.549, 0, 0.1668], ["O", "2a", 0.8222, 0, 0.9148]], "relaxed_in": "r²SCAN", "starting_structure": "a calculated one from the Alexandria database"}, "values": {"electron_mass_mₑ": 0.28, "electron_masses_by_direction_mₑ": {"along [101]": 0.3, "across that direction": 0.27}, "electron_density_of_states_mass_mₑ": 0.27, "effective_density_of_conduction_states_at_300_K_per_cm3": 3.6e+18, "conduction_bottom_at": "Γ", "distance_to_the_next_conduction_band_eV": 3.97, "hole_mass_mₑ": 2.1, "hole_masses_by_direction_mₑ": {"along b": 0.76, "at 3° from c": 11, "at 3° from the normal to the bc plane": "over 50"}, "hole_density_of_states_mass_mₑ": 5.4, "effective_density_of_valence_states_at_300_K_per_cm3": 3.2e+20, "valence_top_at": "Γ", "distance_to_the_next_valence_band_eV": 0.13}, "ground_state": {"method": "r²SCAN", "program": "dft", "energy_above_hull_meV_per_atom": 121, "magnetic_order": "none"}, "notes_on_the_results": {"notes": ["Holes, whose edge lies at Γ: 0.76 mₑ along b, 10.6 at 3° from c and 110 at 3° from the normal to the bc plane, with a harmonic mean of 2.13. Their density-of-states mass, with all bands and valleys, is 5.44 mₑ. At the edge's own wavevector, the next band lies 0.22 eV lower. Among the states within 0.1 eV of the edge, that vertical distance falls to about 0.13 eV.", "The remaining notes are on the crystal's structure and ground state.", "Another structure of this formula, one from OQMD in space group R-3m, lies 62 meV per atom below the crystal."]}, "run_times": {"this_property": ["r²SCAN single point with band energies (8 atoms, 80 k-points, bands at 121 k-points): 18 s on 4 vCPUs (AMD EPYC).", "r²SCAN single point with band energies, 4 runs (8 atoms, 80 k-points): from 8 s (bands at 257 k-points) to 13 s (bands at 320 k-points) on 16 vCPUs (AMD EPYC), summing to 42 s.", "BoltzTraP2, band interpolation and Boltzmann transport (8 atoms, 5 bands, 635 irreducible k-points): 12 s on 4 vCPUs (AMD EPYC).", "Together these used 13 vCPU-minutes."]}}